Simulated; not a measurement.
{"formula": "MgB4", "space_group": "Pnma", "property": "pair of antisites", "of": {"defect": "B and Mg on each other's sites", "ends_as": "another defect, in which an exchanged atom lies far from the site that it was given", "charge": 0}, "method": {"name": "r²SCAN supercell, relaxed in a fixed cell", "program": "dft", "known_error": "It wasn't checked against measurement; in seven tests a larger cell changed it by up to 0.34 eV, and may change it by more where the two atoms aren't neighbours or leave their sites."}, "notes": ["Two nearby atoms of unlike elements, from among B and Mg, were exchanged in a supercell of 120 atoms that repeats every 10.2 Å, and all atoms were relaxed in the fixed cell.", "This functional tends to spread holes that may really be localised, with a distortion and a deep level, and no starting structure was made to localise one.", "Only the neutral defect was calculated, though in a crystal with a gap a charged one may cost less.", "An element's sites are numbered in the order in which the structure lists them."], "caution": "The crystal's structure or ground state is in some doubt; see the notes after the results.", "structure": {"cell": {"a": 5.483, "b": 4.38, "c": 7.398}, "sites": [["Mg", "4c", 0.043, 0.25, 0.1386], ["B", "4c", 0.0521, 0.25, 0.6478], ["B", "4c", 0.2214, 0.25, 0.8477], ["B", "8d", 0.1328, 0.0581, 0.4372]], "relaxed_in": "r²SCAN", "starting_structure": "a measured one from the Crystallography Open Database"}, "values": {"energy_to_exchange_two_nearby_atoms_eV": 7.02}, "ground_state": {"method": "r²SCAN", "program": "dft", "energy_above_hull_meV_per_atom": 0, "magnetic_order": "none"}, "notes_on_the_results": {"notes": ["The cheapest pair that stays exchanged is B1–Mg (2.75 Å), whose exchange takes 7.02 eV.", "The exchanged B ends 1.3 Å from the site that it was given, so the energy is that of what the swap turns into, and not of a plain pair of antisites. The distances that shorten by 0.4 Å or more, to under 3.6 Å, are 1 B–B from 2.63 to 1.58 Å, 1 B–Mg from 2.75 to 2.24 Å, 1 B–Mg from 3.04 to 2.25 Å, 1 B–B from 2.36 to 1.75 Å, 1 B–Mg from 3.13 to 2.67 Å, 1 B–B from 2.68 to 2.06 Å and 11 more, which may include new bonds. Besides, 2 B move by 0.8 to 1.3 Å.", "The crystal's gap in r²SCAN is 0.45 eV, and the swap leaves 2.0 holes in the valence band or near it. Electrons or holes crowd the band of so small a cell, and an estimate of that, 0.66 eV, has been taken off the energy. Even so, the swap's energy can lie 0.5 eV from a lone one's.", "A learned potential (PET-OMat) gave DFT its first guesses, and found no other low minimum by pushing the atoms around this pair, leaving aside any in which it goes back. Also relaxed: B3–Mg (3.55 Å), 1.83 eV higher; B3–Mg (3.82 Å) from a pushed guess, 1.83 eV higher; B3–Mg (3.82 Å) from its first guess, 2.27 eV higher; B3–Mg (3.39 Å), 2.59 eV higher. B1–Mg (3.12 Å), B2–Mg (2.36 Å), B2–Mg (2.63 Å), B3–Mg (2.41 Å), B3–Mg (2.47 Å), B3–Mg (2.68 Å) and B2–Mg (2.98 Å) don't count, since in that potential one of the two atoms goes back to its own site.", "The remaining notes are on the crystal's structure and ground state.", "In r²SCAN, a gap as narrow as this crystal's is often half the real one, or less."]}, "run_times": {"this_property": ["The learned potential PET-OMat, relaxations of a supercell with an antisite pair, 2 runs (120 atoms): 1.8 min (7 defect positions) and 2.8 min (4 defect positions) on 16 vCPUs.", "r²SCAN relaxation in a fixed cell, 9 runs (120 atoms, 15 k-points): from 3.7 min (4 steps) to 25 min (22 steps) on 16 vCPUs, summing to 91 min.", "r²SCAN single point, 14 runs: from 8 s (20 atoms, 288 k-points) to 11 min (120 atoms, 48 k-points, spin-polarised) on 16 vCPUs (AMD EPYC), summing to 75 min.", "r²SCAN single point (20 atoms, 90 k-points): 5 s on 4 vCPUs (AMD EPYC).", "Together these used 45 vCPU-hours.", "Its runs, timed or not, include those on the perfect crystal."]}}